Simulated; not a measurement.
{"formula": "Ra2NiPoO6", "space_group": "R-3m", "property": "refractive index and optical absorption", "method": {"name": "r²SCAN+U by independent particles, moved to HSE06's gap, without excitons, local fields, phonons or spin–orbit coupling", "program": "dft", "known_error": "We have no test on magnets, and in our tests on 54 other crystals with direct gaps over 1.2 eV, it missed the refractive index measured below the gap by 3% on average."}, "notes": ["In a magnet one shift for all transitions is crude, and those within an ion's own shell, which colour many such crystals, are missing. Its magnetic order, with its orbitals, has less symmetry than the given structure, and so adds to any difference between polarisations. Domains, or warmth, would average that part out. If p, d or f levels of Po form a band edge, spin–orbit coupling mixes them, which can brighten a weak or forbidden transition, though not one that parity forbids, and can shrink the spread between polarisations.", "The onsets share the error of HSE06's gap. In our tests on 44 magnetic insulators of 3d metals, HSE06 missed the measured gap, mostly an edge of absorption, by 0.7 eV on average, and was usually too wide.", "The remaining notes are on the crystal's structure and ground state.", "Rough estimates, from structures that learned potentials relaxed, put some other structures of this formula higher, and DFT didn't calculate them.", "Nearly all the compounds of Po and Ra from which the hull is built are copies of like elements' compounds, so a missing competing phase is likelier than usual.", "In our tests on oxides of divalent Mn or Ni, the gap in r²SCAN with a U was mostly too narrow, by up to 1.8 eV.", "r²SCAN+U can choose the wrong magnetic order, or give one to a crystal that really has none."], "caution": "Some of these results are doubtful; see the notes after them.", "values": {"refractive_index_at_long_wavelengths": 2.19, "electronic_permittivity": 4.81, "refractive_index_at_589_nm": 2.43, "birefringence_at_long_wavelengths": 0.058, "birefringence_at_589_nm": 0.082, "abbe_number": null, "onset_of_direct_absorption_at_1_per_μm_eV": 2.23, "onset_above_band_gap_eV": 0.32, "onset_of_direct_absorption_at_10_per_μm_eV": 2.65, "direct_absorption_at_589_nm_per_μm": 0.062, "efficiency_of_an_ideal_solar_cell_0.5_μm_thick_by_direct_absorption_percent": 15.5}, "structure": {"cell": {"a": 6.004, "c": 29.628}, "sites": [["Ra", "6c", 0, 0, 0.125], ["Ra", "6c", 0, 0, 0.2847], ["Ni", "6c", 0, 0, 0.4067], ["Po", "3a", 0, 0, 0], ["Po", "3b", 0, 0, 0.5], ["O", "18h", 0.1534, 0.8466, 0.457], ["O", "18h", 0.1609, 0.8391, 0.0405]], "relaxed_in": "r²SCAN+U (U = 2.4 eV on Ni)", "starting_structure": "a guess, made by putting other elements into another crystal's structure, with its cell estimated from like compounds, by learned potentials and a fit to DFT's volumes"}, "ground_state": {"method": "r²SCAN+U", "program": "dft", "energy_above_hull_meV_per_atom": 0, "magnetic_order": "antiferromagnetic"}, "notes_on_the_results": {"notes": ["Every transition is moved up by 0.74 eV, which makes the least direct gap 1.91 eV, as in HSE06. That is also its band gap.", "The transition across r²SCAN+U's least direct gap is forbidden or nearly so: its Kane energy 2|p|²/m is under 0.01 eV. The first transition at that point whose mean Kane energy is 1 eV or more lies 0.82 eV higher.", "Direct absorption that is under 1 per μm, but can still matter in a thick piece, begins at the least direct gap of 1.91 eV.", "Some polarisation reaches 1 per μm at 2.17 eV, and at 2.38 eV all of them do, a spread of 0.21 eV. By axis, it is first reached at 2.20 eV across c and 2.38 eV along c.", "Up to 9 eV, the mean ε₂, smoothed by 0.1 eV, has peaks of 3.0 at 2.8 eV, 2.0 at 5.3 eV, 5.3 at 7.8 eV and 5.8 at 8.4 eV.", "Light of 589 nm lies above the direct gap, so the index there is the real part of a complex one, which we haven't tested and which can change fast with the wavelength. The mean index rises by 0.2860 from 656 to 486 nm, for an Abbe number of 5.0, which doesn't count, since the crystal absorbs at or near those wavelengths.", "Sunlight (AM1.5G) offers 16.7 mA/cm² above the band gap of 1.91 eV, of which a film 500 nm thick on a mirror, with no reflection at its front, absorbs 10.5. With only the radiative loss of a perfect absorber with that gap, a film's efficiency would be 15.5%.", "The order of its spins splits polarisations that the given structure makes alike, so the spread of the onsets is unsure, and the birefringence may owe something to that order."]}, "run_times": {"this_property": ["HSE06 single point with band energies (40 atoms, 9 k-points, bands at 2 k-points, spin-polarised): 2.8 min on 32 vCPUs (Intel Xeon).", "r²SCAN+U single point with independent-particle optics, 2 runs (40 atoms, 72 k-points, spin-polarised): 4.6 min (1 k-point for the optics, 112 empty bands) and 1.9 h (188 empty bands, k·p interpolation between the k-points) on 16 vCPUs (Intel Xeon).", "Together these used 33 vCPU-hours."]}}